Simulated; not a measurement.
{"material": "amorphous SiO₂/largely crystalline HfO₂ with an oxide layer of 50% Ba and 50% Tl", "family": "dipole layers between amorphous silica and largely crystalline hafnia", "design": {"dopant": "Tl", "codopant": "Ba", "share": 50}, "added_cations_1e14_per_cm2": {"Ba": 3.63, "Tl": 3.63}, "method": "Learned potentials made this structure. NEP89 quenched the two films, and PET-MAD relaxed them, and then, with every mass set to 25 u, melted the middle of the stack at 5000 K, held it at 3200 K for 4.5 ps, cooled it to 1400 K in 9 ps and then to 100 K, and relaxed it. r²SCAN at 500 eV (PAW, Γ point, dipole correction) then relaxed it for up to 12 steps, towards 0.12 eV/Å. Atoms tagged 0 stayed where the potentials put them, and those tagged 2 moved as one body. The undoped stacks' and crystalline oxides' values were calculated beforehand in the DFT code, with the same PAW files. A threshold shift is the vacuum step of a blank, which is the same stack with a layer of HfO₂, less this stack's.", "check_against_measurements": "This method missed its check: for six elements, differences between mean shifts were 0.32 V off, where 0.25 was allowed and predicting no change gives 0.44. That supports a large change's direction, and not its size. The other quantities are unchecked. No measured shift was compared for Ba. No measured shift was compared for Tl.", "limits": "There is no silicon channel, gate metal or fixed charge, and the layer was put at the interface by hand. The potentials have no explicit long-range electrostatics. PET-MAD's energies favour large dipoles more than r²SCAN's do, so it probably exaggerates differences between layers. The slab's free faces can set its gap. The melt's height is fixed by an assumed volume for each oxide, which the added thickness mostly repeats.", "note": "This is one small glass. Its step scatters from glass to glass by 0.6 to 1.2 V, depending on the layer, so only the mean of many is a prediction. A state's shares are as the DFT code divides it among the atoms, and another division would give other shares.", "zero_of_the_shifts": "The blank only adds HfO₂ to HfO₂, which should shift nothing, yet its vacuum step lies 0.26 ± 0.05 V from that of the stack with no layer, for an unknown cause. So the zero of these shifts is unsure by about that much, and those from the blank were mostly more negative than the measured ones.", "threshold_shift_of_all_cells_V": {"mean": -1.198, "standard_error": 0.087, "cells": 123, "mean_from_the_stack_with_no_layer": -0.944}, "r2SCAN": {"vacuum_step_hafnia_less_silica_eV": 0.028, "slab_gap_eV": 3.334, "highest_filled_state_shares": {"O": 0.74, "Si": 0.01, "Hf": 0.02, "Ba": 0.02, "Tl": 0.21}, "lowest_empty_state_shares": {"O": 0.3, "Si": 0.03, "Hf": 0.01, "Ba": 0.1, "Tl": 0.56}, "threshold_shift_V": -1.451, "largest_force_left_eV_per_angstrom": 0.221, "dopants": {"Ba": {"effective_coordination_number": 5.05, "oxygen_bond_angstrom": 2.639, "share_of_its_oxygens_on_Si": 0.47, "share_of_its_oxygens_on_Hf": 0.65}, "Tl": {"effective_coordination_number": 3.17, "oxygen_bond_angstrom": 2.594, "share_of_its_oxygens_on_Si": 0.69, "share_of_its_oxygens_on_Hf": 0.44}}, "Si_O_Si_bridges": 44, "oxygens_on_one_Si": 8, "O_O_bonds": 0}, "structure_from_the_learned_potentials": {"cell_angstrom": [10.5, 10.5, 29.0], "elements": "O O Si O O O O O O Si Si O Si Si Si O O O Si O O O Si O O O Si Si O O Si O O O Si O Si O O Si O O O O O Si O Si O Si Si O O Si Si Si O O O O O Si O O O O Si Si O O O O Hf Hf O Hf O O Hf O Hf O O Hf Hf O Hf O Hf O O O O O O Hf O O O O O Hf O Hf O O Hf Hf O O Hf O O O O O O O O O Hf O O O O Hf O O Hf Hf Hf O O Hf O Hf Hf O O O O O Hf O Ba Ba O Tl Ba O O Tl Tl O Tl O Ba O", "tags": "10000100011111010100010000011110100100011101110110011100100100010010101011121212111122212122221111112211112121212221212212112212111122222222112211111111111111", "positions_angstrom": [[5.586, 4.467, 10.012], [2.27, 1.735, 8.2], [4.449, 5.534, 6.002], [8.019, 7.15, 5.01], [8.524, 3.012, 6.234], [0.381, 4.306, 10.315], [5.318, 6.712, 5.261], [0.569, 9.319, 8.45], [6.514, 10.289, 7.5], [2.979, 0.816, 9.387], [3.329, 5.825, 10.901], [5.858, 8.818, 9.594], [8.207, 1.481, 11.901], [2.367, 0.384, 12.299], [6.81, 8.898, 8.317], [8.333, 2.594, 13.103], [5.598, 1.404, 5.637], [8.354, 9.028, 8.961], [6.651, 0.181, 5.902], [6.735, 7.722, 7.208], [9.37, 0.597, 7.653], [4.693, 2.866, 12.446], [8.494, 4.187, 7.347], [1.124, 5.967, 8.125], [9.398, 8.479, 6.701], [2.342, 7.92, 6.979], [1.857, 1.486, 6.612], [9.448, 3.582, 10.002], [4.364, 1.434, 10.036], [1.782, 6.442, 10.795], [7.826, 2.456, 14.689], [7.057, 4.287, 8.047], [6.332, 4.927, 12.42], [2.818, 5.676, 5.908], [5.484, 4.293, 8.392], [9.121, 2.146, 10.663], [4.62, 2.615, 6.135], [8.17, 0.663, 5.465], [8.886, 5.684, 6.931], [5.763, 7.827, 10.88], [3.678, 5.239, 12.388], [6.938, 6.71, 10.579], [1.88, 10.378, 6.38], [4.327, 7.048, 10.657], [8.855, 0.093, 12.348], [1.424, 5.328, 9.602], [4.791, 5.529, 7.598], [4.939, 4.35, 13.055], [5.845, 8.431, 12.326], [1.972, 9.331, 7.614], [1.638, 6.504, 6.659], [8.284, 4.556, 10.574], [1.771, 1.439, 13.371], [6.822, 5.13, 10.889], [9.27, 1.555, 6.33], [6.573, 7.714, 5.588], [4.058, 0.412, 12.39], [0.367, 1.914, 6.053], [4.869, 4.063, 5.402], [0.705, 3.149, 16.175], [4.868, 2.918, 7.736], [9.285, 6.987, 6.048], [3.149, 9.836, 8.606], [6.604, 1.332, 11.472], [9.59, 3.572, 8.375], [6.321, 9.27, 5.115], [4.987, 1.504, 11.57], [9.541, 9.507, 7.957], [2.019, 0.686, 10.703], [3.066, 2.214, 5.815], [2.976, 4.73, 9.712], [0.346, 6.641, 5.657], [4.828, 4.57, 19.887], [6.831, 2.014, 18.413], [5.803, 3.189, 17.1], [3.089, 0.728, 22.453], [6.612, 0.494, 20.246], [8.338, 9.82, 21.974], [6.695, 7.055, 18.641], [6.587, 7.415, 23.988], [10.082, 1.913, 17.261], [1.168, 1.895, 18.656], [9.901, 6.015, 20.369], [6.296, 4.949, 16.4], [10.088, 5.976, 22.464], [3.084, 4.602, 23.938], [8.342, 3.311, 23.561], [8.318, 0.654, 18.146], [4.84, 8.563, 23.558], [8.164, 8.271, 19.026], [1.34, 7.092, 22.172], [4.837, 1.846, 22.168], [4.839, 7.094, 22.17], [3.086, 9.852, 23.921], [5.28, 0.807, 18.054], [8.425, 10.026, 19.788], [1.234, 4.875, 18.815], [2.995, 7.093, 16.108], [8.688, 3.156, 18.135], [0.428, 0.032, 17.125], [10.087, 7.414, 23.987], [3.088, 5.975, 22.464], [6.636, 5.912, 20.325], [1.395, 3.249, 20.047], [7.719, 4.015, 15.255], [10.226, 0.175, 20.227], [6.588, 5.978, 22.461], [4.666, 10.229, 19.576], [10.092, 2.161, 23.981], [6.495, 1.564, 14.723], [8.338, 8.566, 23.559], [4.654, 9.384, 15.409], [8.343, 4.57, 21.981], [1.342, 1.846, 22.162], [1.334, 9.817, 21.974], [6.072, 7.137, 16.601], [6.591, 9.858, 23.93], [6.617, 3.384, 19.868], [4.844, 9.818, 21.975], [10.093, 4.604, 23.939], [4.253, 8.26, 16.952], [3.088, 2.158, 23.988], [7.743, 5.467, 17.864], [2.958, 0.443, 20.302], [4.834, 4.568, 21.982], [4.838, 3.311, 23.563], [1.12, 8.262, 19.04], [6.589, 4.604, 23.932], [1.409, 10.26, 18.898], [8.505, 4.428, 19.81], [1.274, 6.568, 19.886], [3.209, 9.743, 17.993], [8.337, 7.094, 22.17], [10.09, 0.726, 22.454], [6.588, 2.164, 23.984], [1.339, 8.561, 23.559], [6.588, 0.729, 22.456], [3.091, 7.412, 23.99], [10.088, 9.856, 23.929], [8.34, 1.845, 22.168], [3.174, 6.004, 20.386], [3.424, 3.27, 19.703], [1.341, 3.31, 23.56], [1.339, 4.566, 21.979], [3.625, 7.888, 13.569], [4.232, 1.354, 15.681], [4.911, 4.581, 14.656], [6.989, 9.447, 14.548], [2.739, 4.662, 16.769], [9.03, 1.666, 15.467], [1.825, 9.435, 12.743], [9.758, 5.344, 16.317], [9.539, 8.491, 11.374], [9.947, 3.25, 20.412], [0.633, 3.509, 13.61], [5.169, 8.374, 18.945], [0.031, 10.222, 14.532], [4.964, 5.478, 18.109]]}, "structure_after_r2SCAN": {"cell_angstrom": [10.5, 10.5, 29.0], "elements": "O O Si O O O O O O Si Si O Si Si Si O O O Si O O O Si O O O Si Si O O Si O O O Si O Si O O Si O O O O O Si O Si O Si Si O O Si Si Si O O O O O Si O O O O Si Si O O O O Hf Hf O Hf O O Hf O Hf O O Hf Hf O Hf O Hf O O O O O O Hf O O O O O Hf O Hf O O Hf Hf O O Hf O O O O O O O O O Hf O O O O Hf O O Hf Hf Hf O O Hf O Hf Hf O O O O O Hf O Ba Ba O Tl Ba O O Tl Tl O Tl O Ba O", "tags": "10000100011111010100010000011110100100011101110110011100100100010010101011121212111122212122221111112211112121212221212212112212111122222222112211111111111111", "positions_angstrom": [[5.605, 4.433, 10.003], [2.27, 1.735, 8.2], [4.449, 5.534, 6.002], [8.019, 7.15, 5.01], [8.524, 3.012, 6.234], [0.432, 4.196, 10.273], [5.318, 6.712, 5.261], [0.569, 9.319, 8.45], [6.514, 10.289, 7.5], [2.967, 0.81, 9.378], [3.413, 5.672, 10.744], [5.847, 8.802, 9.579], [8.202, 1.296, 11.725], [2.384, 0.264, 12.249], [6.81, 8.898, 8.317], [8.118, 2.456, 12.859], [5.598, 1.404, 5.637], [8.35, 9.032, 8.941], [6.651, 0.181, 5.902], [6.735, 7.722, 7.208], [9.37, 0.597, 7.653], [4.883, 2.698, 12.397], [8.494, 4.187, 7.347], [1.124, 5.967, 8.125], [9.398, 8.479, 6.701], [2.342, 7.92, 6.979], [1.857, 1.486, 6.612], [9.474, 3.51, 9.989], [4.365, 1.406, 9.97], [1.863, 6.305, 10.749], [7.88, 2.394, 14.496], [7.057, 4.287, 8.047], [6.409, 4.893, 12.35], [2.818, 5.676, 5.908], [5.484, 4.293, 8.392], [9.096, 2.044, 10.518], [4.62, 2.615, 6.135], [8.17, 0.663, 5.465], [8.886, 5.684, 6.931], [5.754, 7.734, 10.805], [3.752, 5.027, 12.191], [6.974, 6.674, 10.478], [1.88, 10.378, 6.38], [4.366, 6.911, 10.461], [8.965, -0.021, 12.173], [1.445, 5.23, 9.553], [4.791, 5.529, 7.598], [5.031, 4.233, 12.904], [5.72, 8.234, 12.287], [1.972, 9.331, 7.614], [1.638, 6.504, 6.659], [8.35, 4.524, 10.554], [1.88, 1.239, 13.426], [6.89, 5.105, 10.83], [9.27, 1.555, 6.33], [6.573, 7.714, 5.588], [4.081, 0.275, 12.277], [0.367, 1.914, 6.053], [4.869, 4.063, 5.402], [0.563, 3.455, 15.873], [4.868, 2.918, 7.736], [9.285, 6.987, 6.048], [3.149, 9.836, 8.606], [6.62, 1.038, 11.27], [9.59, 3.572, 8.375], [6.321, 9.27, 5.115], [5.042, 1.345, 11.469], [9.541, 9.507, 7.957], [2.006, 0.687, 10.686], [3.066, 2.214, 5.815], [2.989, 4.612, 9.546], [0.346, 6.641, 5.657], [4.968, 4.742, 19.316], [6.823, 2.088, 17.996], [5.683, 3.512, 17.011], [3.158, 0.889, 21.904], [6.699, 0.633, 19.71], [8.408, 9.98, 21.425], [6.992, 7.203, 18.136], [6.657, 7.575, 23.438], [10.126, 2.019, 16.92], [1.34, 2.039, 18.132], [9.968, 6.108, 19.842], [6.429, 5.019, 16.018], [10.158, 6.136, 21.915], [3.154, 4.762, 23.389], [8.411, 3.472, 23.011], [8.32, 0.706, 17.593], [4.909, 8.723, 23.009], [8.482, 8.382, 18.463], [1.409, 7.252, 21.623], [4.906, 2.007, 21.618], [4.908, 7.254, 21.62], [3.156, 10.012, 23.372], [5.175, 0.987, 17.654], [8.512, 10.139, 19.247], [1.258, 4.982, 18.297], [2.924, 6.872, 15.898], [8.642, 3.164, 17.707], [0.554, 0.144, 16.741], [10.156, 7.574, 23.438], [3.158, 6.135, 21.915], [6.759, 6.062, 19.79], [1.476, 3.384, 19.565], [7.796, 3.979, 14.956], [10.278, 0.376, 19.675], [6.657, 6.139, 21.912], [4.744, 10.282, 19.127], [10.162, 2.322, 23.432], [6.597, 1.538, 14.907], [8.408, 8.726, 23.01], [4.615, 9.071, 15.184], [8.413, 4.731, 21.432], [1.412, 2.006, 21.613], [1.403, 9.978, 21.425], [6.337, 7.151, 16.086], [6.66, 10.018, 23.381], [6.692, 3.484, 19.474], [4.913, 9.979, 21.426], [10.163, 4.764, 23.389], [4.283, 7.937, 16.772], [3.158, 2.319, 23.438], [7.939, 5.523, 17.443], [3.038, 0.63, 19.786], [4.903, 4.728, 21.432], [4.907, 3.471, 23.013], [1.024, 8.4, 18.557], [6.658, 4.765, 23.383], [1.498, 10.346, 18.523], [8.561, 4.507, 19.315], [1.323, 6.69, 19.334], [3.304, 9.524, 17.734], [8.406, 7.255, 21.621], [10.16, 0.887, 21.905], [6.658, 2.325, 23.434], [1.408, 8.722, 23.009], [6.658, 0.889, 21.906], [3.16, 7.572, 23.441], [10.157, 10.016, 23.38], [8.409, 2.006, 21.618], [3.234, 6.19, 19.837], [3.498, 3.517, 19.126], [1.411, 3.471, 23.011], [1.408, 4.727, 21.43], [3.469, 7.6, 13.451], [4.195, 1.052, 15.297], [4.94, 4.552, 14.469], [6.922, 9.048, 14.379], [2.928, 4.349, 16.479], [9.264, 1.69, 15.036], [1.792, 9.296, 12.551], [10.017, 5.617, 15.911], [9.996, 8.458, 11.23], [10.04, 3.321, 19.871], [0.474, 3.255, 13.416], [5.543, 8.542, 18.49], [-0.079, 9.949, 14.443], [4.983, 5.935, 17.661]]}, "run_times": ["melt and quench of 2 cells with the learned potential PET-MAD, 64 runs (158 atoms): 1,939 to 5,186 s each on 4 vCPUs (AMD EPYC, Intel Xeon).", "r²SCAN relaxation, 123 runs (158 atoms): 122 to 1,612 s each on 16 vCPUs (AMD EPYC, Intel Xeon).", "HSE06 single point, 4 runs (158 atoms): 371 to 1,193 s each on 16 vCPUs (AMD EPYC, Intel Xeon)."]}